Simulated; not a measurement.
{"formula": "Cu2O", "space_group": "Imma", "property": "Seebeck coefficient against doping and temperature", "of": {"carriers": "electrons"}, "method": {"name": "Boltzmann equation at a constant relaxation time, on r²SCAN's bands with spin–orbit coupling", "program": "The DFT code and BoltzTraP2 26.3.1", "known_error": "In our tests on six undoped semimetals at 300 K, it had the wrong sign in four, and missed the measured coefficients by 9 to 177 μV/K. In later tests with the DFT code on ScAs and WSi₂, whose bands overlap by over 1 eV, it had the right signs, and missed their small coefficients by up to 7 μV/K. In our tests on 18 doped crystals with gaps under 1 eV in r²SCAN, it missed 76 measured coefficients by 24 μV/K in the median, and nine in ten by under 100."}, "notes": ["BoltzTraP2 interpolated the bands from 245 k-points that symmetry leaves distinct, and misses further points near the edges by about 1 meV.", "Each mass is that of one parabolic band with as many electrons and the same conductivity or Seebeck coefficient. Those are of the electrons alone, and count the undoped crystal's own among them.", "The values without an axis are for grains of all orientations side by side.", "While one sign of carrier conducts, the coefficient depends on how the relaxation time changes with energy, and not on its length. The second set of values has scattering in proportion to the density of states, which in doped crystals missed measurements by more, nearly always falling short, and sometimes had the wrong sign. Among undoped semimetals it had the measured sign in CoSi, NbP, NbAs, TaAs and ScAs, but on r²SCAN's bands not in Fe₂VAl.", "Doping only moves the Fermi level in the static crystal's bands, which is crude at 10²¹ per cm³. Phonon drag and polarons are left out, and whether the crystal can be so doped or so heated isn't calculated.", "The remaining notes are on the crystal's structure and ground state.", "r²SCAN binds monovalent Cu in oxides too weakly against divalent Cu and the metal, by about 0.1 eV for each Cu atom in our test against measurement. So it makes Cu₂O unstable against CuO and Cu, though the real one is stable.", "r²SCAN puts Cu's and Ag's filled d levels too high, so such a compound's gap is typically 0.8 to 1.5 eV too narrow, and can close."], "caution": "Some of these results are doubtful; see the notes after them.", "structure": {"cell": {"a": 6.645, "b": 7.445, "c": 3.163}, "sites": [["Cu", "4a", 0, 0, 0], ["Cu", "4c", 0.25, 0.25, 0.25], ["O", "4e", 0, 0.25, 0.993]], "relaxed_in": "r²SCAN", "starting_structure": "a calculated one from the Open Quantum Materials Database"}, "values": {"net_doping_per_cm3": [1e+18, 1e+19, 1e+20, 1e+21], "seebeck_coefficient_microvolt_per_K": {"300 K": [-61, -56, -21, null], "600 K": [-64, -67, -42, null], "900 K": [-65, -67, -60, null]}, "seebeck_coefficient_with_scattering_by_density_of_states_microvolt_per_K": {"300 K": [-31, -17, -3, null], "600 K": [-30, -26, -7, null], "900 K": [-30, -28, -11, null]}, "seebeck_coefficient_by_axis_microvolt_per_K": {"a": {"300 K": [-62, -55, -20, null], "600 K": [-65, -67, -40, null], "900 K": [-67, -68, -57, null]}, "b": {"300 K": [-69, -58, -21, null], "600 K": [-77, -76, -42, null], "900 K": [-78, -78, -60, null]}, "c": {"300 K": [17, -59, -27, null], "600 K": [20, -17, -55, null], "900 K": [9, -7, -73, null]}}, "conductivity_over_relaxation_time_1e18_per_ohm_m_s": {"300 K": [2.2, 3.3, 17, null], "600 K": [5.0, 5.6, 16, null], "900 K": [8.6, 9.0, 16, null]}, "conductivity_over_relaxation_time_by_axis_1e18_per_ohm_m_s": {"a": {"300 K": [3.5, 5.3, 25, null], "600 K": [7.8, 8.6, 25, null], "900 K": [13, 14, 24, null]}, "b": {"300 K": [2.7, 4.1, 20, null], "600 K": [6.1, 6.8, 20, null], "900 K": [10, 11, 20, null]}, "c": {"300 K": [0.38, 0.55, 4.2, null], "600 K": [1.1, 1.2, 4.2, null], "900 K": [2.3, 2.3, 4.3, null]}}, "undoped_seebeck_coefficient_microvolt_per_K": {"300 K": -60, "600 K": -63, "900 K": -65}, "undoped_seebeck_coefficient_with_scattering_by_density_of_states_microvolt_per_K": {"300 K": -33, "600 K": -31, "900 K": -30}, "undoped_seebeck_coefficient_by_axis_microvolt_per_K": {"a": {"300 K": -62, "600 K": -65, "900 K": -67}, "b": {"300 K": -70, "600 K": -77, "900 K": -78}, "c": {"300 K": 29, "600 K": 24, "900 K": 11}}, "undoped_conductivity_over_relaxation_time_1e18_per_ohm_m_s": {"300 K": 2.1, "600 K": 5.0, "900 K": 8.6}, "undoped_conductivity_over_relaxation_time_by_axis_1e18_per_ohm_m_s": {"a": {"300 K": 3.4, "600 K": 7.7, "900 K": 13}, "b": {"300 K": 2.6, "600 K": 6.0, "900 K": 10}, "c": {"300 K": 0.37, "600 K": 1.1, "900 K": 2.3}}, "undoped_carriers_of_each_sign_per_cm3": {"300 K": 5.7e+18, "600 K": 1.9e+19, "900 K": 4.1e+19}, "fermi_level_above_the_conduction_band_bottom_eV": {"300 K": [0.12, 0.17, 0.52, null], "600 K": [0.22, 0.24, 0.51, null], "900 K": [0.31, 0.32, 0.5, null]}, "conductivity_mass_in_electron_masses": {"300 K": [0.079, 0.091, 0.17, null], "600 K": [0.11, 0.12, 0.17, null], "900 K": [0.14, 0.14, 0.18, null]}, "seebeck_mass_in_electron_masses": {"300 K": [0.088, 0.096, 0.15, null], "600 K": [0.11, 0.11, 0.15, null], "900 K": [0.13, 0.13, 0.15, null]}, "highest_power_factor_over_relaxation_time_1e10_W_per_m_K2_s": {"300 K": 1.1, "600 K": 3.2, "900 K": 5.8}, "doping_at_that_power_factor_per_cm3": {"300 K": 1e+19, "600 K": 4e+19, "900 K": 8e+19}, "seebeck_coefficient_at_that_power_factor_microvolt_per_K": {"300 K": -56, "600 K": -59, "900 K": -63}, "overlap_of_these_bands_eV": 0.03}, "ground_state": {"method": "r²SCAN", "program": "dft", "energy_above_hull_meV_per_atom": 148, "magnetic_order": "none"}, "notes_on_the_results": {"notes": ["The undoped crystal's own electrons and holes change the coefficient by 10 μV/K or more up to 10¹⁸ per cm³ at 300 K, up to 10¹⁹ at 600 K and up to 10¹⁹ at 900 K, and the second set's often at heavier doping and lower temperature too. Those values hang on the overlap, and on giving electrons and holes the same relaxation time. r²SCAN can close a real gap. HSE06 gives these bands a gap of 0.80 eV.", "The bands have an overlap of 0.03 eV, against a gap or overlap of under 0.05 eV without spin–orbit coupling. A narrow gap or an overlap can change much with the method, and these results with it.", "Within 0.3 eV of their bottom, the conduction bands have minima at Γ (one valley).", "If the real crystal has a gap, even HSE06 may leave it too narrow or closed, since the structure was relaxed without one, which can move the bonds that set it.", "The undoped values hang on the overlap, and the coefficient above all on the assumption that electrons and holes have the same relaxation time.", "A null Seebeck coefficient at one doping is where the Fermi level would lie over 0.5 eV beyond the overlap, which wasn't calculated.", "The highest power factor is sought among the dopings of 10¹⁷ to 10²¹ per cm³ that give the coefficient the carriers' own sign, and leave the Fermi level within 0.5 eV of the overlap. At 300, 600 and 900 K its coefficient is under 100 μV/K in size, so the carriers' own conduction of heat would leave a poor thermoelectric.", "The remaining notes are on the crystal's structure and ground state.", "The crystal's relaxation began in space group Pnma with 12 atoms in the primitive cell, and ended within 0.03 Å of the higher symmetry of space group Imma.", "Another structure of this formula, a measured one (COD 9007497) in space group Pn-3m, lies 122 meV per atom below the crystal."]}, "run_times": {"this_property": ["r²SCAN+SOC single point with band energies, 4 runs (6 atoms, 800 k-points): from 14 s (bands at 14 k-points) to 23 s (bands at 148 k-points) on 16 vCPUs (AMD EPYC), summing to 72 s.", "BoltzTraP2, band interpolation and Boltzmann transport (6 atoms, 8 bands, 245 irreducible k-points): 30 s on 4 vCPUs (Intel Xeon).", "BoltzTraP2, band interpolation and search for valleys (6 atoms, 8 bands, 245 irreducible k-points): 23 s on 4 vCPUs (Intel Xeon).", "Together these used 23 vCPU-minutes."]}}